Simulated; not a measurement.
{"material": "TiAl on Si(111)", "family": "metallic compounds on silicon and germanium", "design": {"semiconductor": "Si", "face": "(111)", "contact": "TiAl"}, "name": "TiAl on Si(111)", "semiconductor": "Si", "semiconductor_face": "(111)", "contact": "TiAl", "contact_structure": "L1₀", "contact_space_group": "P4/mmm", "spin": "none, so any magnetic order is left out", "terminating_element": null, "segregated_element": null, "method": "Periodic cells of alternating semiconductor and contact, each with two interfaces and its own orientation of the contact, which takes the strain. The learned potential PET-MAD chose each cell's endings and arrangement. Our DFT code then relaxed all but the semiconductor's middle in r²SCAN (PAW, 480 eV). A barrier joins r²SCAN's Fermi level to the bulk's HSE06 band edges through the electrostatic potential in that middle, with spin–orbit coupling in the valence edge. It and the interface energy are means of the cell's two interfaces. The interface energy is against the bulk semiconductor and the strained contact, whose strain energy is the learned potential's, at the chemical potentials given, and against the pure element for any added atoms. A relaxation has settled once its forces are under 0.12 eV/Å and the next step promises under 0.03 eV, or once they are under 0.35 eV/Å and two steps have gained under 0.03 eV.", "check_against_measurements": {"summary": "This method failed its comparison with measurements on such contacts. Against published barriers of 12 compound contacts on Si and Ge, half of them sputtered nitrides and most with one reading, it was 0.30 eV off (root mean square). The difference between two contacts was 0.36 eV off, which is worse than the 0.26 eV of predicting none, and had the right sign in only 7 of 18 pairs that differ by 0.2 eV or more. Three of the nitrides, including the worst miss, had an amorphous layer at the interface, which the calculation lacks, but it fails without them too. SiGe and interface energies are unchecked. So these values are this method's, and aren't known to be a real contact's.", "properties": {}}, "notes": ["every interface is clean and at 0 K; the search lets the outer 3 to 4 Å of each crystal mix, which for a reactive metal can take up most or all of the contact, as that may be only 11 Å thick", "the search is short and can miss the lowest arrangement, and the barriers have no image lowering or band bending", "the k-mesh is shifted to leave out the zone's centre, so states at a band's very edge aren't sampled; a negative barrier means that the Fermi level lies in the band, and its size is rough", "VASP supplied the band edges' small steps from the k-mesh to the true extrema, and the spin–orbit shift"], "caution": "Some of these results are doubtful; see the notes after them.", "electron_barrier_eV": 0.62, "hole_barrier_eV": 0.5, "hse06_band_gap_eV": 1.12, "interface_energy_J_per_m2": 0.32, "values_are": "means over the cells", "cells_without_a_result": 0, "barrier_standard_error_eV": 0.12, "barrier_standard_error_is": "from the difference between a cell's two interfaces", "chemical_potentials_against_the_elements_eV": {"Si": 0.0, "Ti": -0.45, "Al": -0.45}, "cells": [{"contact_face": "(001)", "contact_strains_percent": [0.6, -3.2], "area_angstrom2": 76.9, "formula": "Al30Si91Ti41", "electron_barrier_eV": 0.65, "hole_barrier_eV": 0.47, "interface_energy_J_per_m2": 0.33, "rough_electron_barriers_at_the_semiconductors_upper_and_lower_faces_from_the_field_in_its_middle_eV": [0.5, 0.8], "k_mesh": [4, 4, 1], "largest_force_eV_per_angstrom": 0.074, "relaxation_settled": true, "thickest_mixed_layer_angstrom": 0.7, "contact_atoms": 71, "contact_atoms_over_3.6_angstrom_from_the_semiconductors": 50, "structure_from_the_learned_potential": {"lattice_angstrom": [[-7.693, 0.0, 0.0], [1.923, -9.993, 0.0], [1.912, 3.207, 37.41]], "species": ["Al", "Al", "Al", "Al", "Al", "Al", "Al", "Al", "Al", "Al", "Ti", "Ti", "Ti", "Ti", "Ti", "Ti", "Ti", "Ti", "Ti", "Ti", "Si", "Si", "Si", "Si", "Si", "Si", "Si", "Si", "Si", "Si", "Si", "Si", "Si", "Si", "Si", "Si", "Si", "Si", "Si", "Si", "Si", "Si", "Si", "Si", "Si", "Si", "Si", "Si", "Si", "Si", "Si", "Si", "Si", "Si", "Si", "Si", "Si", "Si", "Si", "Si", "Si", "Si", "Si", "Si", "Si", "Si", "Si", "Si", "Si", "Si", "Si", "Si", "Si", "Si", "Si", "Si", "Si", "Si", "Si", "Si", "Si", "Si", "Si", "Si", "Si", "Si", "Si", "Si", "Si", "Si", "Si", "Si", "Si", "Si", "Si", "Si", "Si", "Si", "Si", "Si", "Si", "Si", "Ti", "Si", "Si", "Si", "Si", "Si", "Si", "Si", "Si", "Si", "Ti", "Ti", "Ti", "Ti", "Ti", "Ti", "Ti", "Ti", "Ti", "Ti", "Al", "Al", "Al", "Al", "Al", "Al", "Al", "Al", "Al", "Al", "Ti", "Ti", "Ti", "Ti", "Ti", "Ti", "Ti", "Ti", "Ti", "Ti", "Al", "Al", "Al", "Al", "Al", "Al", "Al", "Al", "Al", "Al", "Ti", "Ti", "Ti", "Ti", "Ti", "Ti", "Ti", "Ti", "Ti", "Ti"], "cartesian_positions_angstrom": [[-3.838, -3.917, -14.644], [0.008, -3.917, -14.644], [-1.915, -5.981, -14.645], [-5.762, -5.981, -14.645], [-5.761, -1.9, -14.546], [-1.915, -1.9, -14.546], [-3.838, -7.997, -14.541], [0.008, -7.997, -14.541], [-1.914, -9.945, -14.493], [-5.761, -9.945, -14.493], [-1.916, -3.956, -12.646], [-5.762, -3.956, -12.646], [0.006, -5.936, -12.644], [-3.84, -5.936, -12.644], [-3.838, -1.971, -12.392], [0.008, -1.971, -12.392], [-5.762, -7.942, -12.377], [-1.915, -7.942, -12.377], [-3.839, -9.95, -12.262], [0.007, -9.95, -12.262], [0.01, -4.063, -10.771], [-3.837, -4.063, -10.771], [-1.915, -5.825, -10.821], [-5.761, -5.825, -10.82], [-3.839, -7.646, -10.596], [0.008, -7.646, -10.596], [-5.76, -2.245, -10.594], [-1.914, -2.245, -10.594], [-1.916, -9.971, -10.526], [-5.762, -9.971, -10.526], [-5.764, -5.539, -7.639], [-1.916, -5.538, -7.639], [0.007, -6.764, -8.343], [-3.838, -6.764, -8.344], [-1.921, -3.204, -8.353], [-5.767, -3.204, -8.353], [-5.764, -9.994, -8.185], [-1.918, -9.993, -8.185], [-3.844, -2.211, -7.427], [0.002, -2.212, -7.427], [0.005, -8.904, -7.409], [-3.842, -8.903, -7.409], [0.0, -2.221, -5.104], [0.0, -8.883, -5.104], [-3.846, -2.221, -5.104], [-3.846, -8.883, -5.104], [-5.77, -5.552, -5.104], [-1.923, -5.552, -5.104], [-5.77, -1.11, -4.318], [-5.77, -7.773, -4.318], [-1.923, -1.11, -4.318], [-1.923, -7.773, -4.318], [-3.846, -4.442, -4.318], [0.0, -4.442, -4.318], [-5.77, -1.11, -1.963], [-5.77, -7.773, -1.963], [-1.923, -1.11, -1.963], [-1.923, -7.773, -1.963], [-3.846, -4.442, -1.963], [0.0, -4.442, -1.963], [-3.846, 0.0, -1.178], [-3.846, -6.662, -1.178], [0.0, 0.0, -1.178], [0.0, -6.662, -1.178], [-1.923, -3.331, -1.178], [-5.77, -3.331, -1.178], [-3.846, 0.0, 1.178], [-3.846, -6.662, 1.178], [0.0, 0.0, 1.178], [0.0, -6.662, 1.178], [-1.923, -3.331, 1.178], [-5.77, -3.331, 1.178], [0.0, -8.883, 1.963], [-1.923, -5.552, 1.963], [-3.846, -8.883, 1.963], [-5.77, -5.552, 1.963], [0.0, -2.221, 1.963], [-3.846, -2.221, 1.963], [0.0, -8.883, 4.318], [-1.923, -5.552, 4.318], [-3.846, -8.883, 4.318], [-5.77, -5.552, 4.318], [0.0, -2.221, 4.318], [-3.846, -2.221, 4.318], [-5.77, -7.773, 5.104], [0.0, -4.442, 5.104], [-1.923, -7.773, 5.104], [-3.846, -4.442, 5.104], [-5.77, -1.11, 5.104], [-1.923, -1.11, 5.104], [-1.936, -7.762, 7.402], [-5.768, -7.761, 7.404], [-3.851, -4.462, 7.437], [-0.01, -4.498, 7.441], [-0.008, -6.712, 8.2], [-3.85, -6.682, 8.203], [-1.908, -3.453, 8.342], [-1.927, -9.91, 8.355], [-5.799, -3.46, 8.341], [-5.774, -9.899, 8.343], [-1.925, -1.121, 7.619], [-5.775, -1.124, 7.625], [-3.853, -2.503, 10.018], [-0.028, -6.787, 10.527], [-3.836, -6.718, 10.535], [-1.928, -9.007, 10.597], [-5.788, -9.024, 10.577], [-1.972, -4.403, 10.613], [-5.731, -4.405, 10.61], [-0.004, -2.657, 10.727], [-1.945, -0.888, 10.824], [-5.76, -0.888, 10.82], [-1.928, -6.716, 12.271], [-5.776, -6.733, 12.24], [-3.853, -4.686, 12.351], [-3.854, -8.748, 12.366], [-0.0, -4.72, 12.358], [-0.004, -8.756, 12.384], [-3.851, -0.768, 12.588], [-0.004, -0.779, 12.603], [-1.937, -2.736, 12.603], [-5.764, -2.735, 12.603], [-3.854, -6.733, 14.463], [-0.002, -6.735, 14.467], [-1.931, -8.692, 14.512], [-5.772, -8.693, 14.514], [-1.928, -4.781, 14.518], [-5.773, -4.784, 14.516], [-5.773, -0.713, 14.608], [-1.928, -0.715, 14.609], [-0.003, -2.772, 14.608], [-3.851, -2.767, 14.602], [-3.85, -0.72, 16.624], [-1.927, -6.737, 16.601], [-3.849, -8.702, 16.61], [-0.002, -0.721, 16.625], [-1.927, -2.764, 16.623], [-3.85, -4.774, 16.612], [-5.771, -6.738, 16.604], [-0.003, -8.702, 16.608], [-5.771, -2.764, 16.624], [-0.002, -4.775, 16.614], [-1.927, -0.736, 18.689], [-0.004, -6.738, 18.687], [-1.926, -8.726, 18.687], [-5.773, -0.736, 18.689], [-0.004, -2.747, 18.69], [-1.927, -4.75, 18.688], [-3.849, -6.738, 18.688], [-5.774, -8.726, 18.688], [-3.85, -2.747, 18.69], [-5.773, -4.75, 18.689], [-3.849, -0.719, 20.754], [-1.925, -6.739, 20.773], [-3.849, -8.699, 20.765], [-0.003, -0.719, 20.753], [-1.926, -2.767, 20.756], [-3.848, -4.78, 20.765], [-5.772, -6.739, 20.772], [-0.002, -8.699, 20.765], [-5.772, -2.767, 20.756], [-0.002, -4.78, 20.764]]}, "structure_relaxed_in_r2scan": {"lattice_angstrom": [[-7.693, 0.0, 0.0], [1.923, -9.993, 0.0], [1.913, 3.212, 37.414]], "species": ["Al", "Al", "Al", "Al", "Al", "Al", "Al", "Al", "Al", "Al", "Ti", "Ti", "Ti", "Ti", "Ti", "Ti", "Ti", "Ti", "Ti", "Ti", "Si", "Si", "Si", "Si", "Si", "Si", "Si", "Si", "Si", "Si", "Si", "Si", "Si", "Si", "Si", "Si", "Si", "Si", "Si", "Si", "Si", "Si", "Si", "Si", "Si", "Si", "Si", "Si", "Si", "Si", "Si", "Si", "Si", "Si", "Si", "Si", "Si", "Si", "Si", "Si", "Si", "Si", "Si", "Si", "Si", "Si", "Si", "Si", "Si", "Si", "Si", "Si", "Si", "Si", "Si", "Si", "Si", "Si", "Si", "Si", "Si", "Si", "Si", "Si", "Si", "Si", "Si", "Si", "Si", "Si", "Si", "Si", "Si", "Si", "Si", "Si", "Si", "Si", "Si", "Si", "Si", "Si", "Ti", "Si", "Si", "Si", "Si", "Si", "Si", "Si", "Si", "Si", "Ti", "Ti", "Ti", "Ti", "Ti", "Ti", "Ti", "Ti", "Ti", "Ti", "Al", "Al", "Al", "Al", "Al", "Al", "Al", "Al", "Al", "Al", "Ti", "Ti", "Ti", "Ti", "Ti", "Ti", "Ti", "Ti", "Ti", "Ti", "Al", "Al", "Al", "Al", "Al", "Al", "Al", "Al", "Al", "Al", "Ti", "Ti", "Ti", "Ti", "Ti", "Ti", "Ti", "Ti", "Ti", "Ti"], "cartesian_positions_angstrom": [[-3.839, -3.919, -14.647], [0.008, -3.918, -14.647], [-1.917, -5.985, -14.652], [-5.764, -5.985, -14.652], [-5.762, -1.903, -14.582], [-1.916, -1.902, -14.582], [-3.84, -8.009, -14.587], [0.005, -8.009, -14.587], [-1.917, -9.953, -14.544], [-5.763, -9.953, -14.543], [-1.916, -3.942, -12.662], [-5.762, -3.942, -12.661], [0.006, -5.964, -12.686], [-3.841, -5.964, -12.686], [-3.836, -1.942, -12.413], [0.01, -1.943, -12.414], [-5.766, -7.974, -12.423], [-1.92, -7.973, -12.422], [-3.841, -9.947, -12.28], [0.006, -9.948, -12.281], [0.007, -4.062, -10.772], [-3.841, -4.062, -10.772], [-1.915, -5.862, -10.849], [-5.762, -5.863, -10.85], [-3.842, -7.683, -10.604], [0.006, -7.683, -10.603], [-5.761, -2.201, -10.582], [-1.914, -2.199, -10.582], [-1.918, -9.978, -10.514], [-5.763, -9.979, -10.514], [-5.766, -5.543, -7.61], [-1.919, -5.542, -7.61], [0.005, -6.75, -8.357], [-3.842, -6.75, -8.357], [-1.922, -3.212, -8.36], [-5.768, -3.213, -8.36], [-5.766, -9.993, -8.178], [-1.92, -9.993, -8.178], [-3.845, -2.22, -7.425], [0.001, -2.22, -7.425], [0.003, -8.884, -7.408], [-3.843, -8.884, -7.408], [0.0, -2.221, -5.104], [0.0, -8.883, -5.104], [-3.846, -2.221, -5.104], [-3.846, -8.883, -5.104], [-5.77, -5.552, -5.104], [-1.923, -5.552, -5.104], [-5.77, -1.11, -4.318], [-5.77, -7.773, -4.318], [-1.923, -1.11, -4.318], [-1.923, -7.773, -4.318], [-3.846, -4.442, -4.318], [0.0, -4.442, -4.318], [-5.77, -1.11, -1.963], [-5.77, -7.773, -1.963], [-1.923, -1.11, -1.963], [-1.923, -7.773, -1.963], [-3.846, -4.442, -1.963], [0.0, -4.442, -1.963], [-3.846, 0.0, -1.178], [-3.846, -6.662, -1.178], [0.0, 0.0, -1.178], [0.0, -6.662, -1.178], [-1.923, -3.331, -1.178], [-5.77, -3.331, -1.178], [-3.846, 0.0, 1.178], [-3.846, -6.662, 1.178], [0.0, 0.0, 1.178], [0.0, -6.662, 1.178], [-1.923, -3.331, 1.178], [-5.77, -3.331, 1.178], [0.0, -8.883, 1.963], [-1.923, -5.552, 1.963], [-3.846, -8.883, 1.963], [-5.77, -5.552, 1.963], [0.0, -2.221, 1.963], [-3.846, -2.221, 1.963], [0.0, -8.883, 4.318], [-1.923, -5.552, 4.318], [-3.846, -8.883, 4.318], [-5.77, -5.552, 4.318], [0.0, -2.221, 4.318], [-3.846, -2.221, 4.318], [-5.77, -7.773, 5.104], [0.0, -4.442, 5.104], [-1.923, -7.773, 5.104], [-3.846, -4.442, 5.104], [-5.77, -1.11, 5.104], [-1.923, -1.11, 5.104], [-1.937, -7.767, 7.399], [-5.76, -7.786, 7.404], [-3.845, -4.442, 7.446], [-0.002, -4.492, 7.438], [0.0, -6.712, 8.197], [-3.851, -6.671, 8.208], [-1.882, -3.43, 8.359], [-1.927, -9.902, 8.357], [-5.811, -3.436, 8.355], [-5.77, -9.924, 8.367], [-1.926, -1.11, 7.588], [-5.772, -1.115, 7.594], [-3.853, -2.514, 10.145], [-0.02, -6.794, 10.518], [-3.839, -6.74, 10.539], [-1.928, -9.004, 10.614], [-5.786, -9.01, 10.592], [-1.953, -4.403, 10.618], [-5.749, -4.399, 10.607], [-0.003, -2.652, 10.743], [-1.933, -0.879, 10.848], [-5.767, -0.879, 10.844], [-1.928, -6.707, 12.289], [-5.772, -6.738, 12.264], [-3.859, -4.69, 12.346], [-3.852, -8.744, 12.398], [0.0, -4.756, 12.354], [-0.006, -8.736, 12.405], [-3.847, -0.772, 12.618], [-0.006, -0.759, 12.634], [-1.935, -2.752, 12.63], [-5.766, -2.747, 12.624], [-3.853, -6.732, 14.497], [-0.003, -6.736, 14.516], [-1.928, -8.693, 14.543], [-5.772, -8.695, 14.556], [-1.926, -4.789, 14.548], [-5.777, -4.791, 14.545], [-5.773, -0.718, 14.622], [-1.93, -0.717, 14.622], [-0.003, -2.776, 14.612], [-3.852, -2.771, 14.614], [-3.85, -0.73, 16.622], [-1.932, -6.734, 16.627], [-3.85, -8.71, 16.634], [-0.005, -0.728, 16.615], [-1.927, -2.767, 16.602], [-3.852, -4.765, 16.636], [-5.77, -6.738, 16.62], [-0.005, -8.706, 16.632], [-5.774, -2.765, 16.604], [-0.001, -4.771, 16.643], [-1.926, -0.744, 18.689], [-0.003, -6.741, 18.684], [-1.928, -8.735, 18.686], [-5.774, -0.746, 18.689], [-0.004, -2.743, 18.693], [-1.928, -4.741, 18.687], [-3.851, -6.741, 18.685], [-5.774, -8.737, 18.686], [-3.85, -2.742, 18.694], [-5.772, -4.742, 18.688], [-3.85, -0.721, 20.762], [-1.927, -6.741, 20.74], [-3.852, -8.703, 20.74], [-0.004, -0.722, 20.765], [-1.927, -2.764, 20.772], [-3.849, -4.776, 20.736], [-5.773, -6.741, 20.742], [-0.004, -8.702, 20.74], [-5.773, -2.763, 20.772], [-0.003, -4.776, 20.735]]}}, {"contact_face": "(001)", "contact_strains_percent": [6.7, -3.2], "area_angstrom2": 89.7, "formula": "Al33Si106Ti46", "electron_barrier_eV": 0.59, "hole_barrier_eV": 0.53, "interface_energy_J_per_m2": 0.31, "rough_electron_barriers_at_the_semiconductors_upper_and_lower_faces_from_the_field_in_its_middle_eV": [0.42, 0.77], "k_mesh": [4, 2, 1], "largest_force_eV_per_angstrom": 0.046, "relaxation_settled": true, "thickest_mixed_layer_angstrom": 4.0, "contact_atoms": 79, "contact_atoms_over_3.6_angstrom_from_the_semiconductors": 51, "structure_from_the_learned_potential": {"lattice_angstrom": [[0.0, 6.662, 0.0], [-13.463, -3.331, 0.0], [2.262, 3.555, 36.825]], "species": ["Al", "Al", "Al", "Al", "Al", "Al", "Al", "Al", "Al", "Al", "Al", "Si", "Ti", "Ti", "Ti", "Ti", "Ti", "Ti", "Ti", "Ti", "Ti", "Ti", "Si", "Si", "Si", "Si", "Si", "Si", "Si", "Si", "Si", "Si", "Si", "Ti", "Ti", "Si", "Si", "Si", "Si", "Si", "Si", "Si", "Si", "Si", "Si", "Si", "Si", "Si", "Si", "Si", "Si", "Si", "Si", "Si", "Si", "Si", "Si", "Si", "Si", "Si", "Si", "Si", "Si", "Si", "Si", "Si", "Si", "Si", "Si", "Si", "Si", "Si", "Si", "Si", "Si", "Si", "Si", "Si", "Si", "Si", "Si", "Si", "Si", "Si", "Si", "Si", "Si", "Si", "Si", "Si", "Si", "Si", "Si", "Si", "Si", "Si", "Si", "Si", "Si", "Si", "Si", "Si", "Si", "Si", "Si", "Si", "Si", "Si", "Si", "Si", "Si", "Si", "Si", "Si", "Si", "Si", "Si", "Si", "Si", "Ti", "Si", "Si", "Si", "Si", "Si", "Si", "Si", "Si", "Si", "Si", "Ti", "Ti", "Ti", "Ti", "Ti", "Ti", "Ti", "Ti", "Ti", "Ti", "Ti", "Al", "Al", "Al", "Al", "Al", "Al", "Al", "Al", "Al", "Al", "Al", "Ti", "Ti", "Ti", "Ti", "Ti", "Ti", "Ti", "Ti", "Ti", "Ti", "Ti", "Al", "Al", "Al", "Al", "Al", "Al", "Al", "Al", "Al", "Al", "Al", "Ti", "Ti", "Ti", "Ti", "Ti", "Ti", "Ti", "Ti", "Ti", "Ti", "Ti"], "cartesian_positions_angstrom": [[-1.044, 4.861, -14.574], [-4.841, -0.255, -14.527], [-2.336, 1.034, -14.531], [-3.595, 3.651, -14.53], [-10.857, -0.033, -14.495], [-8.463, 1.29, -14.475], [-12.096, 2.766, -14.471], [0.119, 2.118, -14.47], [-9.647, 3.934, -14.432], [-7.205, -1.524, -14.421], [-6.012, 2.532, -14.42], [-2.926, 5.65, -12.979], [-12.585, 0.756, -12.586], [-6.73, 0.562, -12.522], [-1.794, 3.192, -12.537], [-0.662, 0.033, -12.482], [-9.14, -0.778, -12.416], [-11.582, -2.017, -12.376], [-4.153, 1.428, -12.476], [-10.176, 1.935, -12.386], [-7.763, 3.278, -12.296], [-5.163, 4.63, -12.282], [0.024, 2.279, -10.772], [-0.682, 4.71, -10.73], [-12.082, 2.667, -10.714], [-2.256, 1.35, -10.848], [-7.292, -1.226, -10.668], [-5.97, 2.511, -10.596], [-8.416, 1.058, -10.627], [-10.971, -0.011, -10.615], [-9.69, 3.838, -10.59], [-3.688, 3.262, -10.642], [-5.18, -0.01, -10.528], [-2.938, 5.613, -10.38], [-1.711, 3.199, -9.028], [-12.818, 2.978, -8.471], [-7.762, -0.004, -8.389], [-5.793, 3.209, -8.277], [-1.466, 0.496, -8.876], [-11.423, -0.04, -8.269], [-9.526, 3.375, -8.258], [-4.044, -0.093, -8.203], [-3.733, 4.229, -7.602], [-9.594, 1.138, -7.457], [-13.406, 0.954, -7.478], [-7.636, 4.446, -7.483], [-11.382, -2.204, -7.424], [-5.916, 1.053, -7.435], [-2.62, 1.62, -7.249], [-7.693, 4.442, -5.104], [-3.846, 4.442, -5.104], [-5.77, 1.11, -5.104], [0.0, 4.442, -5.104], [-1.923, 1.11, -5.104], [-9.616, 1.11, -5.104], [-11.539, -2.221, -5.104], [-5.77, -1.11, -4.318], [-1.923, 5.552, -4.318], [-3.846, 2.221, -4.318], [-11.539, 2.221, -4.318], [0.0, 2.221, -4.318], [-7.693, 2.221, -4.318], [-9.616, -1.11, -4.318], [-5.77, -1.11, -1.963], [-1.923, 5.552, -1.963], [-3.846, 2.221, -1.963], [-11.539, 2.221, -1.963], [0.0, 2.221, -1.963], [-7.693, 2.221, -1.963], [-9.616, -1.11, -1.963], [-3.846, 0.0, -1.178], [0.0, 6.662, -1.178], [-1.923, 3.331, -1.178], [-9.616, 3.331, -1.178], [-11.539, 0.0, -1.178], [-5.77, 3.331, -1.178], [-7.693, 0.0, -1.178], [-3.846, 0.0, 1.178], [0.0, 6.662, 1.178], [-1.923, 3.331, 1.178], [-9.616, 3.331, 1.178], [-11.539, 0.0, 1.178], [-5.77, 3.331, 1.178], [-7.693, 0.0, 1.178], [-1.923, 1.11, 1.963], [-11.539, -2.221, 1.963], [0.0, 4.442, 1.963], [-7.693, 4.442, 1.963], [-9.616, 1.11, 1.963], [-3.846, 4.442, 1.963], [-5.77, 1.11, 1.963], [-1.923, 1.11, 4.318], [-11.539, -2.221, 4.318], [0.0, 4.442, 4.318], [-7.693, 4.442, 4.318], [-9.616, 1.11, 4.318], [-3.846, 4.442, 4.318], [-5.77, 1.11, 4.318], [0.0, 2.221, 5.104], [-9.616, -1.11, 5.104], [-11.539, 2.221, 5.104], [-5.77, -1.11, 5.104], [-7.693, 2.221, 5.104], [-1.923, 5.552, 5.104], [-3.846, 2.221, 5.104], [-1.931, 5.524, 7.387], [-7.671, 2.275, 7.406], [-13.436, -1.081, 7.465], [-9.567, -1.08, 7.495], [-5.771, -1.1, 7.461], [-3.852, 2.18, 7.484], [-3.818, -0.086, 8.225], [-7.652, 0.116, 8.252], [-1.944, 3.337, 8.218], [-5.777, 3.329, 8.333], [-9.523, 3.364, 8.331], [-0.161, 0.067, 8.314], [-11.555, 2.227, 7.714], [-11.493, -0.098, 8.481], [0.111, 4.59, 10.02], [-3.602, -0.667, 10.489], [-7.542, 0.746, 10.536], [-5.158, 2.178, 10.556], [-6.21, 4.459, 10.556], [-2.33, 3.446, 10.551], [-1.074, 0.425, 10.547], [-8.776, 3.428, 10.581], [-12.285, -1.233, 10.632], [-10.041, -0.192, 10.68], [-11.118, 2.278, 10.777], [-3.124, 1.368, 12.126], [-5.577, 0.029, 12.147], [-8.036, -1.214, 12.233], [-4.318, 4.037, 12.265], [-0.662, 2.56, 12.309], [-1.806, 5.288, 12.297], [-10.498, -2.256, 12.337], [-6.862, 2.727, 12.385], [-9.27, 1.555, 12.441], [-12.862, 3.191, 12.4], [-11.738, 0.465, 12.572], [-3.746, -0.617, 14.267], [-4.926, 2.008, 14.278], [-6.176, 4.794, 14.293], [-2.524, 3.289, 14.304], [-7.354, 0.743, 14.325], [-1.327, 0.614, 14.33], [-8.641, 3.606, 14.363], [-9.814, -0.419, 14.401], [-12.315, -1.554, 14.413], [-11.092, 2.444, 14.43], [-0.112, 4.557, 14.403], [-1.943, 5.29, 16.332], [-0.711, 2.562, 16.357], [-12.946, 3.168, 16.373], [-4.354, 4.035, 16.303], [-3.142, 1.33, 16.345], [-6.767, 2.79, 16.295], [-5.547, 0.079, 16.344], [-9.213, 1.588, 16.323], [-7.976, -1.145, 16.368], [-11.697, 0.42, 16.343], [-10.451, -2.324, 16.39], [-1.308, 0.576, 18.342], [-0.082, 4.528, 18.339], [-12.304, -1.54, 18.342], [-3.743, -0.657, 18.343], [-2.545, 3.323, 18.335], [-6.164, 4.762, 18.342], [-4.968, 2.085, 18.336], [-8.598, 3.541, 18.341], [-7.394, 0.853, 18.336], [-11.068, 2.361, 18.343], [-9.846, -0.348, 18.344], [-1.93, 5.262, 20.351], [-0.699, 2.554, 20.282], [-12.918, 3.168, 20.328], [-4.38, 4.051, 20.368], [-3.138, 1.332, 20.336], [-6.783, 2.8, 20.363], [-5.566, 0.109, 20.335], [-9.22, 1.581, 20.342], [-7.99, -1.126, 20.338], [-11.699, 0.414, 20.349], [-10.421, -2.343, 20.327]]}, "structure_relaxed_in_r2scan": {"lattice_angstrom": [[0.0, 6.662, 0.0], [-13.463, -3.331, 0.0], [2.193, 3.498, 36.826]], "species": ["Al", "Al", "Al", "Al", "Al", "Al", "Al", "Al", "Al", "Al", "Al", "Si", "Ti", "Ti", "Ti", "Ti", "Ti", "Ti", "Ti", "Ti", "Ti", "Ti", "Si", "Si", "Si", "Si", "Si", "Si", "Si", "Si", "Si", "Si", "Si", "Ti", "Ti", "Si", "Si", "Si", "Si", "Si", "Si", "Si", "Si", "Si", "Si", "Si", "Si", "Si", "Si", "Si", "Si", "Si", "Si", "Si", "Si", "Si", "Si", "Si", "Si", "Si", "Si", "Si", "Si", "Si", "Si", "Si", "Si", "Si", "Si", "Si", "Si", "Si", "Si", "Si", "Si", "Si", "Si", "Si", "Si", "Si", "Si", "Si", "Si", "Si", "Si", "Si", "Si", "Si", "Si", "Si", "Si", "Si", "Si", "Si", "Si", "Si", "Si", "Si", "Si", "Si", "Si", "Si", "Si", "Si", "Si", "Si", "Si", "Si", "Si", "Si", "Si", "Si", "Si", "Si", "Si", "Si", "Si", "Si", "Si", "Ti", "Si", "Si", "Si", "Si", "Si", "Si", "Si", "Si", "Si", "Si", "Ti", "Ti", "Ti", "Ti", "Ti", "Ti", "Ti", "Ti", "Ti", "Ti", "Ti", "Al", "Al", "Al", "Al", "Al", "Al", "Al", "Al", "Al", "Al", "Al", "Ti", "Ti", "Ti", "Ti", "Ti", "Ti", "Ti", "Ti", "Ti", "Ti", "Ti", "Al", "Al", "Al", "Al", "Al", "Al", "Al", "Al", "Al", "Al", "Al", "Ti", "Ti", "Ti", "Ti", "Ti", "Ti", "Ti", "Ti", "Ti", "Ti", "Ti"], "cartesian_positions_angstrom": [[-1.03, 4.882, -14.595], [-4.816, -0.276, -14.546], [-2.3, 1.013, -14.56], [-3.584, 3.662, -14.559], [-10.848, -0.0, -14.502], [-8.463, 1.334, -14.473], [-12.074, 2.786, -14.486], [0.149, 2.122, -14.458], [-9.635, 3.948, -14.449], [-7.188, -1.531, -14.414], [-6.011, 2.557, -14.419], [-2.916, 5.638, -12.992], [-12.56, 0.788, -12.576], [-6.725, 0.608, -12.516], [-1.789, 3.242, -12.526], [-0.665, 0.031, -12.481], [-9.144, -0.751, -12.431], [-11.57, -2.01, -12.358], [-4.09, 1.353, -12.477], [-10.147, 1.993, -12.376], [-7.761, 3.327, -12.256], [-5.135, 4.609, -12.302], [0.05, 2.285, -10.789], [-0.639, 4.701, -10.655], [-12.048, 2.649, -10.689], [-2.192, 1.331, -10.833], [-7.273, -1.223, -10.665], [-5.921, 2.445, -10.615], [-8.459, 1.022, -10.576], [-10.934, 0.014, -10.605], [-9.725, 3.917, -10.562], [-3.681, 3.209, -10.654], [-5.186, -0.036, -10.497], [-2.945, 5.581, -10.388], [-1.688, 3.14, -9.014], [-12.819, 2.997, -8.462], [-7.773, 0.001, -8.384], [-5.757, 3.207, -8.29], [-1.513, 0.399, -8.834], [-11.421, -0.01, -8.262], [-9.511, 3.392, -8.249], [-4.011, -0.098, -8.188], [-3.695, 4.228, -7.611], [-9.581, 1.137, -7.444], [-13.424, 0.962, -7.482], [-7.609, 4.452, -7.483], [-11.374, -2.183, -7.423], [-5.906, 1.042, -7.44], [-2.615, 1.638, -7.229], [-7.693, 4.442, -5.104], [-3.846, 4.442, -5.104], [-5.77, 1.11, -5.104], [0.0, 4.442, -5.104], [-1.923, 1.11, -5.104], [-9.616, 1.11, -5.104], [-11.539, -2.221, -5.104], [-5.77, -1.11, -4.318], [-1.923, 5.552, -4.318], [-3.846, 2.221, -4.318], [-11.539, 2.221, -4.318], [0.0, 2.221, -4.318], [-7.693, 2.221, -4.318], [-9.616, -1.11, -4.318], [-5.77, -1.11, -1.963], [-1.923, 5.552, -1.963], [-3.846, 2.221, -1.963], [-11.539, 2.221, -1.963], [0.0, 2.221, -1.963], [-7.693, 2.221, -1.963], [-9.616, -1.11, -1.963], [-3.846, 0.0, -1.178], [0.0, 6.662, -1.178], [-1.923, 3.331, -1.178], [-9.616, 3.331, -1.178], [-11.539, 0.0, -1.178], [-5.77, 3.331, -1.178], [-7.693, 0.0, -1.178], [-3.846, 0.0, 1.178], [0.0, 6.662, 1.178], [-1.923, 3.331, 1.178], [-9.616, 3.331, 1.178], [-11.539, 0.0, 1.178], [-5.77, 3.331, 1.178], [-7.693, 0.0, 1.178], [-1.923, 1.11, 1.963], [-11.539, -2.221, 1.963], [0.0, 4.442, 1.963], [-7.693, 4.442, 1.963], [-9.616, 1.11, 1.963], [-3.846, 4.442, 1.963], [-5.77, 1.11, 1.963], [-1.923, 1.11, 4.318], [-11.539, -2.221, 4.318], [0.0, 4.442, 4.318], [-7.693, 4.442, 4.318], [-9.616, 1.11, 4.318], [-3.846, 4.442, 4.318], [-5.77, 1.11, 4.318], [0.0, 2.221, 5.104], [-9.616, -1.11, 5.104], [-11.539, 2.221, 5.104], [-5.77, -1.11, 5.104], [-7.693, 2.221, 5.104], [-1.923, 5.552, 5.104], [-3.846, 2.221, 5.104], [-1.898, 5.54, 7.4], [-7.623, 2.28, 7.398], [-13.386, -1.087, 7.513], [-9.498, -1.078, 7.478], [-5.747, -1.095, 7.455], [-3.827, 2.171, 7.486], [-3.802, -0.107, 8.276], [-7.61, 0.129, 8.293], [-1.921, 3.34, 8.232], [-5.732, 3.343, 8.34], [-9.501, 3.356, 8.288], [-0.097, 0.048, 8.354], [-11.514, 2.251, 7.603], [-11.393, -0.023, 8.35], [0.238, 4.359, 10.071], [-3.695, -0.909, 10.512], [-7.534, 0.933, 10.544], [-5.257, 2.13, 10.539], [-6.111, 4.493, 10.552], [-2.369, 3.477, 10.549], [-1.049, 0.327, 10.568], [-8.897, 3.272, 10.57], [-12.436, -1.455, 10.784], [-10.369, -0.193, 10.614], [-11.184, 2.258, 10.845], [-3.178, 1.265, 12.018], [-5.628, -0.023, 12.18], [-8.106, -1.231, 12.019], [-4.332, 3.901, 12.352], [-0.808, 2.48, 12.39], [-1.829, 5.244, 12.341], [-10.541, -2.29, 12.328], [-6.924, 2.78, 12.425], [-9.324, 1.444, 12.467], [-12.925, 3.132, 12.525], [-11.874, 0.411, 12.613], [-3.809, -0.667, 14.288], [-4.964, 1.912, 14.287], [-6.278, 4.804, 14.284], [-2.58, 3.196, 14.36], [-7.412, 0.685, 14.318], [-1.416, 0.569, 14.381], [-8.714, 3.608, 14.349], [-9.852, -0.491, 14.387], [-12.367, -1.607, 14.452], [-11.129, 2.394, 14.443], [-0.181, 4.482, 14.451], [-2.014, 5.251, 16.338], [-0.773, 2.51, 16.389], [-12.994, 3.112, 16.378], [-4.415, 3.974, 16.27], [-3.21, 1.275, 16.427], [-6.832, 2.772, 16.247], [-5.618, 0.038, 16.346], [-9.255, 1.537, 16.294], [-8.036, -1.186, 16.433], [-11.738, 0.369, 16.348], [-10.496, -2.366, 16.398], [-1.351, 0.492, 18.356], [-0.134, 4.491, 18.342], [-12.343, -1.597, 18.343], [-3.799, -0.736, 18.348], [-2.626, 3.306, 18.341], [-6.202, 4.692, 18.338], [-5.053, 2.084, 18.337], [-8.634, 3.474, 18.336], [-7.457, 0.851, 18.324], [-11.11, 2.307, 18.337], [-9.903, -0.375, 18.344], [-1.982, 5.203, 20.352], [-0.751, 2.505, 20.223], [-12.962, 3.118, 20.326], [-4.454, 4.027, 20.402], [-3.204, 1.282, 20.306], [-6.835, 2.763, 20.389], [-5.627, 0.081, 20.288], [-9.27, 1.541, 20.319], [-8.037, -1.155, 20.293], [-11.74, 0.374, 20.344], [-10.46, -2.393, 20.314]]}}], "notes_on_the_results": {"notes": ["the chemical potentials given are in the middle of the range that the two crystals allow; the search could add or remove atoms at those, as if from a reservoir, and the interface energy includes what that gained; had the two crystals been their only source, with pure elements left over, the same cells would give about 0.8 J/m², or less if those elements reacted in turn", "in 1 of its 2 cells the two crystals have mixed, so the interface isn't abrupt: the barrier there is that of the mixed layer found, and not of the contact's own crystal and face, and the interface energy includes the heat of that reaction, as far as this thin cell and short search let it go"]}, "run_times": ["structure search with the learned potential PET-MAD, 7 runs (152 to 186 atoms): 623 to 1,352 s each on 16 vCPUs (AMD EPYC).", "r²SCAN relaxation in our DFT code, 2 runs (162 to 185 atoms): 87 to 337 s each on 16 vCPUs (AMD EPYC, Intel Xeon).", "r²SCAN single point in our DFT code (162 atoms): 628 s on 16 vCPUs (AMD EPYC).", "r²SCAN single point in our DFT code (185 atoms): 103 s on 16 vCPUs (AMD EPYC)."]}